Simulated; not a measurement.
{"formula": "Sc2O2BrCl", "space_group": "Pmm2", "property": "effective masses", "method": {"name": "r²SCAN+rVV10 without spin–orbit coupling or phonons, as the bare bands' conductivity masses, averaged over each edge's carriers at 300 K", "program": "The DFT code and BoltzTraP2 26.3.1", "known_error": "In our tests against HSE06 with spin–orbit coupling, r²SCAN's mean masses were 8% off for the electrons of 12 semiconductors and 13% off for the holes of nine, which were mostly too light."}, "notes": ["The layers lie in the ab plane.", "A carrier's mass is the harmonic mean over directions.", "The distance to the next band is the least at one k-point, among the states within 0.1 eV of the edge.", "Values are capped at 50 mₑ. A heavier mass is only rough, and the interpolation's noise can make it far too light.", "Coordinates of k are in the reciprocal axes of the conventional cell.", "The remaining notes are on the crystal's structure and ground state.", "The gap in r²SCAN+rVV10 is typically 20 to 30% too narrow, by our tests."], "structure": {"cell": {"a": 3.504, "b": 3.938, "c": 8.383}, "sites": [["Sc", "1a", 0, 0, 0], ["Sc", "1d", 0.5, 0.5, 0.2224], ["O", "1b", 0, 0.5, 0.0763], ["O", "1c", 0.5, 0, 0.1464], ["Br", "1b", 0, 0.5, 0.4583], ["Cl", "1c", 0.5, 0, 0.7849]], "relaxed_in": "r²SCAN+rVV10", "starting_structure": "a calculated one from the Open Quantum Materials Database"}, "values": {"electron_mass_mₑ": 1.9, "electron_masses_by_direction_mₑ": {"along b": 0.81, "along a": 2.7, "along c": "over 50"}, "electron_mass_within_layers_mₑ": 1.2, "electron_density_of_states_mass_mₑ": 3.8, "effective_density_of_conduction_states_at_300_K_per_cm3": 1.8e+20, "conduction_bottom_at": "Γ", "distance_to_the_next_conduction_band_eV": 0.15, "hole_mass_mₑ": 1.7, "hole_masses_by_direction_mₑ": {"along b": 0.77, "along a": 2.1, "along c": "over 50"}, "hole_mass_within_layers_mₑ": 1.1, "hole_density_of_states_mass_mₑ": 3.9, "effective_density_of_valence_states_at_300_K_per_cm3": 1.9e+20, "valence_top_at": "zone-boundary point k = (0.5, 0, 0.5)", "distance_to_the_next_valence_band_eV": 0.7}, "ground_state": {"method": "r²SCAN+rVV10", "program": "dft", "energy_above_hull_meV_per_atom": 11, "magnetic_order": "none"}, "notes_on_the_results": {"notes": ["Electrons, whose edge lies at Γ: 0.81 mₑ along b, 2.73 along a and 1400 along c, with a harmonic mean of 1.88. Within the layers the mass runs from 0.81 mₑ along b to 2.73 along a, with a harmonic mean of 1.25. Their density-of-states mass, with all bands and valleys, is 3.78 mₑ. At the edge's own wavevector, the next band lies 0.22 eV higher. Among the states within 0.1 eV of the edge, that vertical distance falls to about 0.15 eV.", "Holes, whose edge lies at the zone-boundary point k = (0.5, 0, 0.5): 0.77 mₑ along b, 2.06 along a and 2000 along c, with a harmonic mean of 1.68. Within the layers the mass runs from 0.77 mₑ along b to 2.06 along a, with a harmonic mean of 1.12. Their density-of-states mass, with all bands and valleys, is 3.91 mₑ. At the edge's own wavevector, the next band lies 1.02 eV lower. Among the states within 0.1 eV of the edge, that vertical distance falls to about 0.70 eV."]}, "run_times": {"this_property": ["r²SCAN+rVV10 single point with band energies, 3 runs (6 atoms, 80 k-points): from 4 s (bands at 1 k-point) to 7 s (bands at 95 k-points) on 4 vCPUs (AMD EPYC), summing to 16 s.", "r²SCAN+rVV10 single point with band energies, 4 runs (6 atoms, 80 k-points): from 4 s (bands at 247 k-points) to 7 s (bands at 320 k-points) on 16 vCPUs, summing to 21 s.", "BoltzTraP2, band interpolation and Boltzmann transport (6 atoms, 5 bands, 673 irreducible k-points): 31 s on 4 vCPUs (Intel Xeon).", "Together these used 8.7 vCPU-minutes."]}}